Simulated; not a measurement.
{"formula": "AgMg(SO4)2", "space_group": "C2/m", "property": "altermagnetism and spin splitting", "method": {"name": "r²SCAN", "program": "dft", "known_error": "Its classing of a given order agreed with a second analysis for all 137 antiferromagnets in our tests, so it is as sure as the calculated order and structure."}, "notes": ["These values belong to the calculated collinear order, which may well not be the real one, and another order would have others.", "In the calculated order, spins are opposed in half of the Ag–Ag pairs at 4.85 Å and in all at 5.29 Å. The real crystal's pattern can be another.", "The remaining notes are on the crystal's structure and ground state.", "r²SCAN can choose the wrong magnetic order, or give one to a crystal that really has none."], "caution": "The crystal's structure or ground state is in some doubt; see the notes after the results.", "values": {"is_altermagnet": false, "largest_spin_moment_within_a_sphere_μB": 0.46}, "structure": {"cell": {"a": 8.131, "b": 5.292, "c": 6.859, "beta": 93.72}, "sites": [["Ag", "2a", 0, 0, 0], ["Mg", "2c", 0, 0, 0.5], ["S", "4i", 0.3451, 0, 0.2661], ["O", "4i", 0.2334, 0, 0.4231], ["O", "4i", 0.2567, 0, 0.0695], ["O", "8j", 0.0484, 0.2713, 0.72]], "relaxed_in": "r²SCAN", "starting_structure": "a calculated one, made by putting other elements into a structure from the Materials Project or the Crystallography Open Database and relaxing it with the learned potential PET-OMat"}, "ground_state": {"method": "r²SCAN", "program": "dft", "energy_above_hull_meV_per_atom": 11, "magnetic_order": "antiferromagnetic"}, "notes_on_the_results": {"notes": ["It isn't an altermagnet, since a translation takes one spin's atoms to the other's, which makes the two spins' bands the same at every k-point. None of the orders that were searched is one.", "The remaining notes are on the crystal's structure and ground state.", "The crystal lies 11 meV per atom above another structure of this formula, one built by analogy with a form of CuMgS₂O₈, in space group P2_1/c.", "Without a U, the gap in r²SCAN of a compound with moments on an open d shell can be several times too narrow."]}}